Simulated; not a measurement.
{"material": "amorphous SiO₂/largely crystalline HfO₂ with an oxide layer of 50% Gd and 50% Tm", "family": "dipole layers between amorphous silica and largely crystalline hafnia", "design": {"dopant": "Tm", "codopant": "Gd", "share": 50}, "added_cations_1e14_per_cm2": {"Gd": 3.63, "Tm": 3.63}, "method": "Learned potentials made this structure. NEP89 quenched the two films, and PET-MAD relaxed them, and then, with every mass set to 25 u, melted the middle of the stack at 5000 K, held it at 3200 K for 4.5 ps, cooled it to 1400 K in 9 ps and then to 100 K, and relaxed it. r²SCAN in VASP at 420 eV (PAW, Γ point, dipole correction) then relaxed it for up to 12 steps, towards 0.12 eV/Å. Atoms tagged 0 stayed where the potentials put them, and those tagged 2 moved as one body. A threshold shift is the vacuum step of a blank, which is the same stack with a layer of HfO₂, less this stack's. The learned potential is poor for open 4f shells, so it melted Y in place of Gd, and only the DFT relaxation tells the two apart. There Gd is trivalent, with its 4f electrons held in the core, so their levels are left out of the gap. The learned potential is poor for open 4f shells, so it melted Lu in place of Tm, and only the DFT relaxation tells the two apart. There Tm is trivalent, with its 4f electrons held in the core, so their levels are left out of the gap. Our DFT code has no PAW file of Eu, Gd or Yb with 4f in the core, so VASP calculated these cells. The undoped ones are our DFT code's.", "check_against_measurements": "This method missed its check: for six elements, differences between mean shifts were 0.32 V off, where 0.25 was allowed and predicting no change gives 0.44. That supports a large change's direction, and not its size. The other quantities are unchecked. Measured with Gd alone, in other stacks: about −0.35 V from a cap of unknown dose, though +0.11 V without the gate's silicon overlayer (Caraveo-Frescas et al., Applied Physics Letters, 2012). No measured shift was compared for Tm.", "limits": "There is no silicon channel, gate metal or fixed charge, and the layer was put at the interface by hand. The potentials have no explicit long-range electrostatics. PET-MAD's energies favour large dipoles more than r²SCAN's do, so it probably exaggerates differences between layers. The slab's free faces can set its gap. The melt's height is fixed by an assumed volume for each oxide, which the added thickness mostly repeats.", "note": "This is one small glass. Its step scatters from glass to glass by 0.6 to 1.2 V, depending on the layer, so only the mean of many is a prediction. A state's shares are of its weight inside VASP's PAW spheres, and another division would give other shares.", "caution": "Some of these results are doubtful; see the notes after them.", "zero_of_the_shifts": "The blank only adds HfO₂ to HfO₂, which should shift nothing, yet its vacuum step lies 0.26 ± 0.05 V from that of the stack with no layer, for an unknown cause. So the zero of these shifts is unsure by about that much, and those from the blank were mostly more negative than the measured ones.", "threshold_shift_of_all_cells_V": {"mean": -0.281, "standard_error": 0.082, "cells": 128, "mean_from_the_stack_with_no_layer": -0.016}, "r2SCAN": {"vacuum_step_hafnia_less_silica_eV": -1.182, "slab_gap_eV": 4.172, "highest_filled_state_shares": {"O": 0.95, "Si": 0.0, "Hf": 0.01, "Tm": 0.03, "Gd": 0.02}, "lowest_empty_state_shares": {"O": 0.14, "Si": 0.0, "Hf": 0.86, "Tm": 0.0, "Gd": 0.0}, "threshold_shift_V": -0.821, "largest_force_left_eV_per_angstrom": 0.369, "dopants": {"Gd": {"effective_coordination_number": 5.36, "oxygen_bond_angstrom": 2.279, "share_of_its_oxygens_on_Si": 0.55, "share_of_its_oxygens_on_Hf": 0.5}, "Tm": {"effective_coordination_number": 5.56, "oxygen_bond_angstrom": 2.232, "share_of_its_oxygens_on_Si": 0.55, "share_of_its_oxygens_on_Hf": 0.59}}, "Si_O_Si_bridges": 39, "oxygens_on_one_Si": 18, "O_O_bonds": 0}, "structure_from_the_learned_potentials": {"cell_angstrom": [10.5, 10.5, 30.0], "elements": "O O Si O Si Si Si O O O O Si O O O O O O O Si O Si O Si O Si Si O O Si O Si O O O O O Si O O Si O Si Si O O Si O O O O Si Si O O O Si O Si O O O O O O O O Si O Si Si O Hf O O Hf O Hf O O Hf O Hf O O O O O Hf Hf O O Hf O O O O Hf O O Hf O O O O O O O Hf Hf O O O O Hf O Hf O Hf Hf O O Hf Hf Hf O O Hf O O Hf O Hf O O O O Hf O Hf O O O O O Tm O O O O Tm O O O O Gd Tm Tm O O Gd O Gd Gd", "tags": "01110001101101101001010101101101101111000100010111111011000110001001110122111111122221211221121121211211112212212122222112221121222221112211212111111111111111111111", "positions_angstrom": [[1.367, 3.552, 9.296], [0.051, 5.437, 11.032], [7.06, 4.598, 9.746], [2.016, 6.41, 12.967], [2.68, 0.043, 7.5], [1.785, 3.06, 7.799], [7.221, 2.867, 6.184], [6.334, 9.574, 11.657], [8.951, 9.551, 11.288], [1.906, 1.447, 7.732], [9.002, 4.859, 14.254], [7.8, 4.884, 15.301], [5.672, 4.278, 8.887], [3.274, 9.122, 18.932], [1.982, 8.046, 16.871], [3.459, 10.0, 8.846], [0.184, 3.017, 15.897], [0.466, 3.497, 6.874], [2.461, 7.602, 8.826], [9.94, 6.549, 16.698], [6.526, 1.433, 5.783], [5.027, 8.794, 12.221], [8.234, 2.994, 7.536], [7.521, 10.197, 10.772], [9.153, 5.465, 6.806], [2.622, 4.916, 13.019], [8.949, 2.193, 10.566], [6.089, 9.77, 7.017], [7.72, 1.252, 11.147], [6.809, 7.342, 13.939], [8.081, 5.749, 9.125], [10.385, 10.243, 10.676], [10.159, 2.909, 11.362], [5.876, 3.805, 6.397], [5.556, 2.483, 12.43], [0.846, 10.353, 11.923], [6.414, 4.888, 11.241], [0.774, 4.025, 10.809], [10.291, 7.312, 8.12], [7.688, 7.738, 7.595], [4.943, 3.433, 7.708], [5.446, 1.86, 15.096], [8.811, 6.591, 7.927], [9.366, 3.856, 6.654], [3.839, 0.305, 6.353], [3.903, 8.448, 11.022], [5.399, 0.698, 6.749], [8.151, 7.304, 13.059], [5.518, 7.416, 12.932], [4.685, 8.651, 16.834], [9.816, 1.014, 9.804], [3.364, 8.067, 17.654], [5.641, 4.143, 12.466], [5.242, 8.067, 8.807], [8.062, 3.365, 9.954], [2.183, 9.785, 14.884], [3.756, 8.474, 9.378], [8.5, 3.417, 5.265], [6.584, 8.789, 8.184], [7.746, 1.384, 13.952], [4.247, 4.84, 12.841], [1.533, 9.385, 7.204], [3.312, 3.668, 7.497], [7.314, 9.8, 9.233], [6.795, 9.308, 19.003], [0.505, 9.265, 9.597], [5.182, 1.82, 7.94], [1.16, 4.335, 15.739], [9.981, 0.085, 15.101], [6.416, 2.277, 13.848], [1.046, 8.33, 8.383], [2.048, 3.947, 11.836], [8.48, 9.696, 23.201], [4.982, 0.632, 24.728], [6.658, 1.6, 18.776], [0.75, 9.546, 16.248], [8.634, 7.002, 20.479], [5.086, 5.357, 19.14], [1.502, 9.375, 21.134], [7.477, 3.449, 16.109], [10.151, 2.871, 20.672], [10.228, 5.564, 22.92], [1.476, 4.445, 23.205], [3.23, 0.308, 22.916], [3.229, 5.556, 22.91], [3.256, 4.292, 19.338], [10.23, 0.314, 22.908], [7.836, 10.45, 16.97], [1.527, 5.338, 19.155], [6.73, 7.032, 24.302], [1.478, 0.63, 24.729], [3.451, 6.637, 18.455], [0.947, 2.292, 17.795], [1.476, 3.072, 24.679], [4.783, 1.722, 20.553], [8.555, 5.637, 16.741], [4.975, 3.074, 24.683], [5.781, 2.684, 17.117], [3.228, 3.03, 22.723], [9.987, 9.425, 18.854], [6.705, 2.772, 20.558], [8.477, 5.884, 24.735], [6.668, 6.738, 18.701], [1.41, 4.233, 21.107], [4.943, 6.888, 20.635], [9.599, 1.659, 18.027], [10.229, 8.287, 22.722], [6.729, 8.285, 22.718], [6.771, 7.983, 20.545], [10.23, 7.034, 24.307], [4.98, 5.883, 24.724], [4.954, 9.39, 21.072], [10.23, 3.038, 22.721], [8.511, 4.145, 21.045], [3.23, 7.029, 24.298], [3.23, 8.282, 22.714], [10.231, 1.78, 24.303], [6.731, 0.313, 22.911], [6.73, 1.778, 24.306], [3.184, 2.9, 20.692], [10.362, 4.038, 19.05], [8.481, 0.631, 24.729], [1.479, 9.696, 23.2], [3.23, 1.779, 24.307], [10.263, 8.37, 20.52], [10.441, 6.445, 18.241], [8.479, 8.326, 24.675], [3.216, 8.075, 20.669], [4.979, 8.324, 24.672], [8.482, 3.072, 24.677], [4.979, 4.441, 23.204], [6.73, 5.56, 22.913], [8.48, 4.448, 23.207], [1.817, 4.214, 17.242], [1.506, 1.999, 19.819], [8.474, 9.48, 21.031], [1.482, 8.324, 24.673], [4.981, 9.695, 23.2], [4.916, 4.353, 17.336], [8.43, 0.202, 18.98], [1.482, 5.883, 24.73], [0.064, 8.185, 13.633], [6.724, 3.034, 22.726], [8.554, 1.634, 20.543], [6.607, 3.983, 13.844], [8.852, 1.652, 15.87], [6.743, 6.192, 15.107], [6.899, 8.762, 14.778], [5.089, 4.19, 21.043], [4.393, 1.212, 17.316], [8.496, 5.399, 19.094], [1.463, 6.942, 20.371], [6.768, 4.093, 19.062], [2.162, 4.252, 14.472], [4.206, 9.655, 13.279], [1.994, 8.778, 12.966], [7.125, 8.399, 16.942], [10.07, 6.196, 13.004], [9.499, 8.061, 16.336], [0.481, 5.834, 15.663], [4.166, 10.447, 15.44], [1.575, 0.593, 17.143], [8.861, 9.468, 13.659], [4.949, 0.094, 19.12]]}, "structure_after_r2SCAN": {"cell_angstrom": [10.5, 10.5, 30.0], "elements": "O O Si O Si Si Si O O O O Si O O O O O O O Si O Si O Si O Si Si O O Si O Si O O O O O Si O O Si O Si Si O O Si O O O O Si Si O O O Si O Si O O O O O O O O Si O Si Si O Hf O O Hf O Hf O O Hf O Hf O O O O O Hf Hf O O Hf O O O O Hf O O Hf O O O O O O O Hf Hf O O O O Hf O Hf O Hf Hf O O Hf Hf Hf O O Hf O O Hf O Hf O O O O Hf O Hf O O O O O Tm O O O O Tm O O O O Gd Tm Tm O O Gd O Gd Gd", "tags": "01110001101101101001010101101101101111000100010111111011000110001001110122111111122221211221121121211211112212212122222112221121222221112211212111111111111111111111", "positions_angstrom": [[1.367, 3.552, 9.296], [0.053, 5.451, 10.876], [7.062, 4.613, 9.729], [2.019, 6.45, 12.819], [2.68, 0.043, 7.5], [1.785, 3.06, 7.799], [7.221, 2.867, 6.184], [6.345, 9.629, 11.661], [8.967, 9.562, 11.21], [1.906, 1.447, 7.732], [9.075, 4.929, 14.132], [7.887, 5.002, 15.19], [5.672, 4.278, 8.887], [3.351, 9.328, 18.816], [2.03, 8.221, 16.814], [3.459, 10.0, 8.846], [0.33, 3.155, 15.795], [0.466, 3.497, 6.874], [2.461, 7.602, 8.826], [10.057, 6.686, 16.531], [6.526, 1.433, 5.783], [5.018, 8.914, 12.249], [8.234, 2.994, 7.536], [7.527, 10.215, 10.76], [9.153, 5.465, 6.806], [2.66, 4.982, 12.909], [8.949, 2.215, 10.542], [6.089, 9.77, 7.017], [7.757, 1.259, 11.164], [6.856, 7.426, 13.844], [8.081, 5.749, 9.125], [10.376, 10.299, 10.616], [10.153, 2.935, 11.341], [5.876, 3.805, 6.397], [5.584, 2.553, 12.386], [0.791, 10.477, 11.889], [6.45, 4.965, 11.205], [0.771, 4.03, 10.769], [10.291, 7.312, 8.12], [7.688, 7.738, 7.595], [4.943, 3.433, 7.708], [5.465, 2.039, 15.074], [8.811, 6.591, 7.927], [9.366, 3.856, 6.654], [3.839, 0.305, 6.353], [3.914, 8.534, 11.023], [5.399, 0.698, 6.749], [8.139, 7.34, 12.894], [5.484, 7.523, 12.957], [4.721, 8.98, 16.706], [9.805, 1.06, 9.73], [3.448, 8.293, 17.523], [5.673, 4.212, 12.41], [5.242, 8.067, 8.807], [8.031, 3.36, 9.937], [2.072, 9.784, 14.775], [3.756, 8.474, 9.378], [8.5, 3.417, 5.265], [6.584, 8.789, 8.184], [7.772, 1.501, 13.93], [4.272, 4.918, 12.701], [1.533, 9.385, 7.204], [3.312, 3.668, 7.497], [7.314, 9.8, 9.233], [6.946, 9.492, 18.871], [0.505, 9.265, 9.597], [5.182, 1.82, 7.94], [1.288, 4.479, 15.622], [10.084, 0.221, 15.039], [6.441, 2.382, 13.811], [1.046, 8.33, 8.383], [2.029, 3.963, 11.807], [8.639, 9.867, 22.996], [5.141, 0.802, 24.523], [6.846, 1.767, 18.608], [0.757, 9.712, 16.268], [8.78, 7.207, 20.297], [5.221, 5.57, 18.968], [1.642, 9.537, 20.951], [7.574, 3.59, 16.017], [10.303, 3.039, 20.48], [10.386, 5.735, 22.715], [1.635, 4.616, 23.0], [3.389, 0.479, 22.712], [3.387, 5.726, 22.705], [3.41, 4.525, 19.185], [10.389, 0.484, 22.704], [7.998, 10.599, 16.856], [1.648, 5.494, 18.996], [6.889, 7.202, 24.097], [1.637, 0.801, 24.524], [3.62, 6.871, 18.315], [1.181, 2.408, 17.634], [1.634, 3.243, 24.474], [4.971, 1.928, 20.404], [8.687, 5.756, 16.598], [5.134, 3.244, 24.478], [5.865, 2.952, 17.034], [3.387, 3.2, 22.518], [10.191, 9.586, 18.616], [6.86, 2.946, 20.378], [8.636, 6.054, 24.53], [6.817, 6.926, 18.544], [1.556, 4.406, 20.91], [5.104, 7.078, 20.473], [9.863, 1.729, 17.888], [10.388, 8.457, 22.517], [6.888, 8.456, 22.514], [6.911, 8.155, 20.375], [10.389, 7.205, 24.102], [5.138, 6.053, 24.519], [5.103, 9.562, 20.9], [10.389, 3.208, 22.516], [8.669, 4.323, 20.85], [3.389, 7.199, 24.093], [3.388, 8.452, 22.509], [10.39, 1.951, 24.098], [6.89, 0.483, 22.706], [6.889, 1.949, 24.102], [3.369, 3.101, 20.497], [10.5, 4.19, 18.865], [8.639, 0.801, 24.524], [1.638, 9.866, 22.996], [3.388, 1.949, 24.102], [10.432, 8.546, 20.319], [10.567, 6.598, 18.075], [8.638, 8.496, 24.47], [3.36, 8.228, 20.492], [5.137, 8.494, 24.467], [8.64, 3.243, 24.472], [5.138, 4.611, 22.999], [6.889, 5.73, 22.708], [8.638, 4.618, 23.002], [1.963, 4.378, 17.118], [1.7, 2.189, 19.637], [8.677, 9.688, 20.82], [1.64, 8.495, 24.468], [5.14, 9.865, 22.996], [5.06, 4.66, 17.153], [8.586, 0.366, 18.835], [1.64, 6.054, 24.526], [0.062, 8.217, 13.431], [6.883, 3.204, 22.521], [8.711, 1.829, 20.357], [6.645, 4.086, 13.775], [8.982, 1.824, 15.758], [6.822, 6.289, 15.024], [7.029, 8.838, 14.671], [5.241, 4.379, 20.864], [4.389, 1.635, 17.346], [8.63, 5.568, 18.934], [1.605, 7.12, 20.177], [6.868, 4.252, 18.871], [2.312, 4.334, 14.392], [4.22, 9.819, 13.283], [2.013, 8.843, 12.839], [7.215, 8.587, 16.804], [10.068, 6.259, 12.817], [9.593, 8.193, 16.179], [0.597, 5.964, 15.506], [3.869, 10.817, 15.448], [1.913, 0.785, 16.858], [8.944, 9.578, 13.584], [5.078, 0.282, 18.951]]}, "notes_on_the_results": {"known_limit": "Where our DFT code holds a lanthanide's 4f shell in the core, it uses pslibrary's PAW files with an added f projector. That projector was set by agreement with VASP, so a repeat in VASP isn't wholly independent. "}, "run_times": ["melt and quench of 2 cells with the learned potential PET-MAD, 64 runs (164 atoms): 3,252 to 5,712 s each on 4 vCPUs (AMD EPYC, Intel Xeon).", "r²SCAN relaxation in VASP, 128 runs (164 atoms): 1,380 to 11,804 s each on 16 vCPUs (AMD EPYC, Intel Xeon).", "HSE06 single point in VASP, 4 runs (164 atoms): 1,364 to 2,276 s each on 16 vCPUs (AMD EPYC)."]}